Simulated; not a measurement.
{"formula": "Mo2BC", "space_group": "Cmcm", "property": "sound speeds, the Debye temperature, and rough estimates of the thermal conductivity", "method": {"name": "Christoffel's equation for sound, starting from the crystal as relaxed in rev-vdW-DF2", "program": "VASP 6.6.1", "run_in": "rev-vdW-DF2", "by_quantity": ["Debye temperature, longitudinal speed of sound, transverse speed of sound: rev-vdW-DF2, from the elastic constants"], "in_general": "The elastic constants, from strained cells in the ground state's own method, give the speeds and the Debye temperature. Cahill's model gives the conductivity of a glass, and Slack's formula a rough one for the crystal, with no scattering calculated and the anharmonicity guessed from Poisson's ratio. In our test on 51 measured crystals, with r²SCAN's elastic constants, Slack's was typically off by a factor of 2.6, either way. The ground state's own program gives the stresses. Our own scripts fit the elastic constants to them, and apply the published formulas."}, "structure": {"cell": {"a": 3.095, "b": 17.459, "c": 3.064}, "sites": [["Mo", "4c", 0, 0.0721, 0.25], ["Mo", "4c", 0, 0.315, 0.25], ["B", "4c", 0, 0.4718, 0.25], ["C", "4c", 0, 0.1915, 0.25]], "relaxed_in": "rev-vdW-DF2", "starting_structure": "a calculated one from the Materials Project"}, "values": {"longitudinal_sound_speed_of_a_polycrystal_in_km/s": 8.18, "shear_sound_speed_of_a_polycrystal_in_km/s": 4.68, "Debye_mean_of_the_sound_speeds_in_km/s": 5.18, "highest_sound_speed_in_any_direction_in_km/s": 8.71, "lowest_sound_speed_in_any_direction_in_km/s": 4.36, "acoustic_impedance_of_a_polycrystal_in_MRayl": 70.5, "Debye_temperature_from_the_elastic_constants_in_K": 708, "least_lattice_thermal_conductivity_at_300_K_by_Cahill's_model_in_W/(m_K)": 1.5, "lattice_thermal_conductivity_at_300_K_by_Slack's_formula_in_W/(m_K)": null}, "notes_on_the_results": {"notes": ["Sound, from the elastic constants by VASP's rev-vdW-DF2: in a polycrystal 8.18 km/s lengthwise and 4.68 in shear, from a bulk modulus of 325 GPa, a shear modulus of 189 GPa and a density of 8.62 g/cm³. Its acoustic impedance is 70.5 MRayl.", "The three waves' speeds in km/s are 7.89, 5.55 and 4.54 along a; 8.05, 4.54 and 4.46 along b; 8.12, 5.55 and 4.46 along c. Over all directions they range from 4.36 to 8.71.", "Debye temperature: 708 K, from a mean speed of 5.18 km/s, which is over the single crystal's directions and weights the slowest waves most.", "Cahill's model gives 1.50 W/(m K) at 300 K for the conductivity that its lattice would have as a glass, which is roughly the least that it could have.", "In rev-vdW-DF2 it is a metal, whose electrons carry and scatter heat, so Slack's estimate is left out."]}, "run_times": {"this_calculation": ["The learned potential PET-OMat, finite-difference Hessian to precondition DFT's relaxation, 6 runs (8 atoms): 8 to 10 s each on 4 vCPUs (AMD EPYC), summing to 53 s.", "VASP, rev-vdW-DF2 relaxation in a fixed cell for the elastic constants, 6 runs (8 atoms, 22×22×22 k-mesh): from 2.7 h to 3.7 h (both of those: 5 steps) on 16 vCPUs, summing to 19 h.", "Together these used 307 vCPU-hours."]}}